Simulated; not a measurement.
{"formula": "C5H9NS2", "space_group": "P-1", "property": "effective masses", "method": {"name": "r²SCAN+rVV10 without spin–orbit coupling or phonons, as the bare bands' conductivity masses, averaged over each edge's carriers at 300 K", "program": "The DFT code and BoltzTraP2 26.3.1"}, "notes": ["A carrier's mass is the harmonic mean over directions.", "The distance to the next band is the least at one k-point, among the states within 0.1 eV of the edge.", "Coordinates of k are in the reciprocal axes of the conventional cell.", "The remaining notes are on the crystal's structure and ground state.", "In a crystal of molecules, the gap in r²SCAN+rVV10 was typically 35 to 45% narrower than by G₀W₀ in our tests."], "caution": "Some of these results are doubtful; see the notes after them.", "structure": {"cell": {"a": 6.446, "b": 7.456, "c": 7.89, "alpha": 91.26, "beta": 71.96, "gamma": 73.69}, "sites": [["C", "2i", 0.0299, 0.0405, 0.2726], ["C", "2i", 0.0465, 0.235, 0.312], ["C", "2i", 0.1754, 0.4518, 0.6986], ["C", "2i", 0.2126, 0.2927, 0.1538], ["C", "2i", 0.4599, 0.224, 0.1462], ["H", "2i", 0.013, 0.9697, 0.8501], ["H", "2i", 0.1032, 0.9906, 0.6185], ["H", "2i", 0.1011, 0.2409, 0.4305], ["H", "2i", 0.1921, 0.9335, 0.2567], ["H", "2i", 0.1945, 0.2462, 0.0279], ["H", "2i", 0.3186, 0.642, 0.5628], ["H", "2i", 0.4294, 0.7331, 0.9701], ["H", "2i", 0.4797, 0.2784, 0.2678], ["H", "2i", 0.4828, 0.9297, 0.8638], ["N", "2i", 0.1747, 0.6219, 0.6521], ["S", "2i", 0.1015, 0.5509, 0.1814], ["S", "2i", 0.4031, 0.2598, 0.6495]], "relaxed_in": "r²SCAN+rVV10", "starting_structure": "a measured one from the Crystallography Open Database"}, "values": {"electron_mass_mₑ": 1.9, "electron_masses_by_direction_mₑ": {"at 7° from the normal to the bc plane": 1.1, "at 14° from c": 2.3, "at 11° from b": 3.4}, "electron_density_of_states_mass_mₑ": 2.0, "effective_density_of_conduction_states_at_300_K_per_cm3": 6.8e+19, "conduction_bottom_at": "zone-boundary point k = (0.5, 0.5, 0.5)", "distance_to_the_next_conduction_band_eV": 0.39, "hole_mass_mₑ": 5.7, "hole_masses_by_direction_mₑ": {"at 14° from [1−10]": 3.4, "at 14° from the normal to the ab plane": 6.9, "at 15° from [110]": 13}, "hole_density_of_states_mass_mₑ": 6.2, "effective_density_of_valence_states_at_300_K_per_cm3": 3.9e+20, "valence_top_at": "zone-boundary point k = (0, 0.5, 0)", "distance_to_the_next_valence_band_eV": 0.12}, "ground_state": {"method": "r²SCAN+rVV10", "program": "dft", "energy_above_hull_meV_per_atom": 99, "magnetic_order": "none"}, "notes_on_the_results": {"notes": ["The remaining notes are on the crystal's structure and ground state.", "Its volume ends 6% smaller than in the measured structure from which it began. The calculation leaves out thermal and zero-point expansion."], "on_the_method": {"known_error": "We have no test on crystals of molecules or on bands as narrow as its holes', whose masses depend strongly on the functional, and whose real carriers often hop as small polarons."}}, "run_times": {"this_property": ["r²SCAN+rVV10 single point with band energies, 5 runs (34 atoms, 36 k-points): from 8 s (bands at 88 k-points) to 32 s (bands at 320 k-points) on 16 vCPUs, summing to 93 s.", "BoltzTraP2, band interpolation and Boltzmann transport (34 atoms, 6 bands, 520 irreducible k-points): 9 s on 4 vCPUs (AMD EPYC).", "Together these used 25 vCPU-minutes."]}}